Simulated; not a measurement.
{"formula": "Ti5MoPd4", "space_group": "P4/mmm", "property": "relaxed structure and formation energy", "method": {"name": "r²SCAN", "program": "dft", "known_error": "On alloys and other crystals with few anions or none in our tests, it missed measured formation enthalpies by 0.05 eV per atom and volumes by 1.5% on average. Its competing phases and elements may have used any of our builds. Put on one zero, their energies agreed within 0.13 meV per atom in nine of ten, but about one magnetic run in fifty ended in another state."}, "notes": ["A learned potential took the relaxation's first steps, and DFT finished it. No distortion of lower symmetry was looked for, except any that an order of spins or orbitals brings, so the crystal may be unstable against one.", "The hull is built from a list of measured and predicted phases of these elements, in the same method. Most of those were relaxed by a learned potential and then loosely by DFT, which in a few left the potential's cell as it was.", "In our tests the cohesive energies of 22 transition metals missed by 0.4 eV per atom on average, and a compound carries its elements' errors in proportion.", "The states at the Fermi level are averaged over about 0.1 eV.", "A label such as Ti1 counts that element's sites, in the structure's order.", "The formation energy is relative to ω-Ti (lower in r²SCAN than its usual form), bcc Mo and fcc Pd (ferromagnetic in r²SCAN, unlike the real metal; the moments lower that metal by about 10 meV per Pd atom).", "Our list of phases has no other structure of this formula, so none was compared.", "r²SCAN can give a metal moments that are too large, or that the real one lacks, and can choose the wrong order."], "caution": "Some of these results are doubtful; see the notes after them.", "structure": {"cell": {"a": 3.257, "c": 14.785}, "sites": [["Ti", "1a", 0, 0, 0], ["Ti", "2g", 0, 0, 0.1973], ["Ti", "2g", 0, 0, 0.4028], ["Mo", "1d", 0.5, 0.5, 0.5], ["Pd", "2h", 0.5, 0.5, 0.0981], ["Pd", "2h", 0.5, 0.5, 0.293]], "relaxed_in": "r²SCAN", "before_relaxation": {"source": "a calculated one from the Alexandria database", "space_group": "P4/mmm", "cell": {"a": 3.276, "c": 14.806}, "sites": [["Ti", "1a", 0, 0, 0], ["Ti", "2g", 0, 0, 0.196], ["Ti", "2g", 0, 0, 0.4029], ["Mo", "1d", 0.5, 0.5, 0.5], ["Pd", "2h", 0.5, 0.5, 0.0979], ["Pd", "2h", 0.5, 0.5, 0.2934]]}}, "values": {"formation_energy_eV_per_atom": -0.451, "energy_above_hull_meV_per_atom": 54, "cohesive_energy_eV_per_atom": 5.0, "band_gap_eV": 0.0, "states_at_fermi_level_per_eV_per_atom": 0.92, "unenhanced_sommerfeld_coefficient_mJ_per_K2_per_mol_of_atoms": 2.16, "density_g_per_cm3": 8.06, "volume_Å3_per_atom": 15.68, "magnetic_order": "antiferromagnetic", "kind_of_order_is_decided_in_this_method": true, "net_moment_μB_per_formula_unit": 0.0, "dimensions_of_bonding": 3, "is_polar": false, "nearest_neighbours_Å": {"Ti–Pd": 2.7, "Ti–Mo": 2.71}, "neighbours": {"Ti1": "8 Pd at 2.72 Å and 6 Ti (2 at 2.92 and 4 at 3.26 Å)", "Ti2": "8 Pd (4 at 2.70 and 4 at 2.73 Å) and 6 Ti (1 at 2.92, 1 at 3.04 and 4 at 3.26 Å)", "Ti3": "4 Mo at 2.71 Å, 4 Pd at 2.82 Å and 6 Ti (1 at 2.88, 1 at 3.04 and 4 at 3.26 Å)", "Mo": "8 Ti at 2.71 Å, 2 Pd at 3.06 Å and 4 Mo at 3.26 Å", "Pd1": "8 Ti (4 at 2.72 and 4 at 2.73 Å) and 2 Pd at 2.88 and 2.90 Å", "Pd2": "8 Ti (4 at 2.70 and 4 at 2.82 Å), 1 Pd at 2.88 Å and 1 Mo at 3.06 Å"}, "lowest_mixture_of_other_formulas": [{"formula": "Ti2MoPd", "space_group": "P4/mmm", "share_of_atoms": 0.4, "formation_energy_eV_per_atom": -0.43, "structure_is_from": "OQMD"}, {"formula": "Ti2Pd3", "space_group": "Cmcm", "share_of_atoms": 0.375, "formation_energy_eV_per_atom": -0.616, "structure_is_from": "the Materials Project"}, {"formula": "Ti2Pd", "space_group": "I4/mmm", "share_of_atoms": 0.225, "formation_energy_eV_per_atom": -0.453, "structure_is_from": "the Materials Project"}], "energy_above_that_mixture_meV_per_atom": 54}, "notes_on_the_results": {"notes": ["In its magnetic order, a distortion strains the crystal by up to 0.4%, which is averaged out in the structure that is given."]}, "run_times": {"relaxation_and_ground_state": ["The learned potential PET-MAD, first guess at the structure, which DFT may not use (10 atoms): 23 s on 4 vCPUs (AMD EPYC).", "r²SCAN single point, 5 runs (10 atoms): from 10 s (50 k-points, spin-polarised) to 39 s (256 k-points, spin-polarised, light settings) on 4 vCPUs (AMD EPYC), summing to 1.8 min.", "r²SCAN single point, 13 runs (spin-polarised): from 12 s (20 atoms, 128 k-points, light settings) to 36 s (20 atoms, 288 k-points) on 16 vCPUs (AMD EPYC), summing to 4.2 min.", "r²SCAN relaxation, 2 runs (spin-polarised): 15 s (10 atoms, 256 k-points, 6 steps) and 69 s (20 atoms, 288 k-points, 5 steps) on 16 vCPUs (AMD EPYC).", "r²SCAN single point with band energies (20 atoms, 288 k-points, bands at 159 k-points, spin-polarised): 88 s on 16 vCPUs (AMD EPYC).", "Together these used 2.0 vCPU-hours."]}}